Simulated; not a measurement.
{"formula": "UOS", "space_group": "P4/nmm", "property": "magnetic ordering temperature, exchange couplings and magnons", "method": {"name": "r²SCAN linear response, with a classical Monte Carlo", "program": "The DFT code and UppASD 6.0.2", "known_error": "Our tests had too few crystals with such spins to give its error, but a weak ferromagnet's temperature can be over ten times too high."}, "notes": ["These values belong to the calculated collinear order, which may well not be the real one, and another order would have others.", "The spins are turned slightly, with all the electrons free to relax, and the energy is mapped on E = −Σ J e·e over pairs of unit vectors, so a positive J favours parallel spins.", "The response is on a k-mesh of 294 points, with 252 empty bands and a smearing of 0.1 eV.", "The Curie–Weiss temperature is much rougher than an ordering temperature, and can have the wrong sign where couplings compete.", "The remaining notes are on the crystal's structure and ground state.", "A partly filled 5f shell has several states in r²SCAN, and a calculation can end in one that is up to 0.1 eV per atom above the lowest, with another gap and another ranking of the magnetic orders.", "The ground state's moments on uranium are the spins alone, without the orbital moments that spin–orbit coupling brings. The real moments on uranium, and their order, may be quite different, or they may vanish.", "r²SCAN puts the filled 5f levels of uranium too high and the empty ones too low, which can close a gap, and then makes its magnetic order unreliable.", "Without a U, r²SCAN can turn an insulating oxide or halide with moments into a metal.", "r²SCAN can give a metal moments that are too large, or that the real one lacks, and can choose the wrong order."], "caution": "Some of these results are doubtful; see the notes after them.", "values": {"curie_temperature_K": null}, "structure": {"origin_choice": 2, "cell": {"a": 3.842, "c": 6.761}, "sites": [["U", "2c", 0.25, 0.25, 0.1996], ["O", "2a", 0.75, 0.25, 0], ["S", "2c", 0.25, 0.25, 0.6381]], "relaxed_in": "r²SCAN", "starting_structure": "a measured one from the Crystallography Open Database"}, "measured": ["The measured magnetic order is antiferromagnetic, at low temperature (quoted by Zygmunt and Czopnik, Physica Status Solidi (a), 1973).", "The measured Néel temperature is 55 K (quoted by Zygmunt and Czopnik, Physica Status Solidi (a), 1973).", "A real order can be non-collinear, or repeat over a longer distance than any of the few arrangements that are calculated."], "ground_state": {"method": "r²SCAN", "program": "dft", "energy_above_hull_meV_per_atom": 0, "magnetic_order": "ferromagnetic", "kind_of_order_is_decided_in_this_method": false}, "notes_on_the_results": {"notes": ["Because of the f moments of U, none of the figures below is given as a value.", "An oxide or a halide without a gap is often a false metal, whose couplings can be far from the real crystal's.", "In this calculation it is a metal. Its spins are U 2.00 μB, with what they induce around them. Spin–orbit coupling is left out, and the functional describes the f moments of U badly, so what follows may be far from the truth.", "The chief couplings in meV, each with the first atom's number of such neighbours: U–U +1.87 (2 at 3.84 Å), −0.98 (4 at 3.84 Å), +0.70 (2 at 3.84 Å), +0.83 (4 at 4.89 Å), +1.23 (4 at 5.43 Å), +0.13 (4 at 6.65 Å), +0.07 (4 at 6.65 Å), +0.13 (4 at 7.68 Å), +0.09 (8 at 8.59 Å), +0.03 (4 at 8.59 Å).", "All of one atom's couplings add up to: U +12.2 meV. The model fades them out between 7 and 14 Å, and each sum is of the faded ones, though the chief couplings are given whole. Pairs that the crystal's symmetry relates have different couplings in this order, which no Heisenberg model on a rigid lattice would give. The couplings are therefore averaged, and then add up to: U +12.2 meV.", "Cooled in UppASD, the model ends in another collinear order, 2.7 meV per spin below this order. That gain is 30.8% of the cooled state's energy. In that state the U–U pairs at 3.84 Å that are parallel in this order have a mean cosine of 0.00, and the U–U pairs at 6.65 Å that are parallel in this order have a mean cosine of −1.00. That is for the averaged couplings. With those that were calculated, a small turn lowers this order's energy markedly, so a canted state or another order may lie lower.", "In a classical Monte Carlo (UppASD) the cooled state orders at 56 K, against 68 K in mean field. That state isn't the collinear order that was calculated. Couplings from small turns may not hold so far from the calculated order, so they suggest only that turning some spins would lower it. The Curie–Weiss temperature is +47 K.", "The remaining notes are on the crystal's structure and ground state.", "The magnetic order is undecided, since the lowest states are too close to rank with confidence.", "The gap depends on the order: in r²SCAN and on the same k-points, another state, with opposed spins and no net moment, has a gap of 0.27 eV. Relaxing the crystal in its magnetic order failed or led to another order, so its structure is not its own minimum.", "Spin–orbit coupling takes the ground state's density of states at the Fermi level from 0.03 to 0.49 per eV per atom."]}, "run_times": {"this_property": ["r²SCAN single point (24 atoms, 48 k-points, spin-polarised, light settings): 44 s on 16 vCPUs (AMD EPYC).", "r²SCAN single point with exchange couplings, with its SCF unconverged, 2 runs (24 atoms, 294 k-points, spin-polarised): 7.0 to 14 min each on 32 vCPUs (AMD EPYC).", "r²SCAN single point with exchange couplings (24 atoms, 294 k-points, spin-polarised): 2.3 h on 32 vCPUs (AMD EPYC).", "UppASD, classical Heisenberg Monte Carlo temperature scan with the model's ground state (8 spins and 944 couplings per cell, supercells of some thousands of spins): 40 s on 16 vCPUs (AMD EPYC).", "Together these used 84 vCPU-hours."]}}